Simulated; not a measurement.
{"formula": "MgP2O6", "space_group": "C2/c", "property": "point defect", "of": {"defect": "interstitial O"}, "method": {"name": "r²SCAN supercell at one k-point, searched from several starting structures in PBEsol, corrected for its size, and set against HSE06's band edges", "program": "VASP 6.6.1, with our DFT code for the band edges and the permittivity, and pydefect 0.10.1 for the correction", "known_error": "This sort of defect wasn't checked systematically, but donors' levels deeper than 0.1 eV were 0.4 eV from measured ones on average, and anion vacancies' 0.6 eV; formation energies were 0.5 eV off for Schottky and Frenkel pairs, nearly all in halides, and a like calculation of neutral oxygen vacancies was 0.8 eV off."}, "notes": ["Charges from +2 to −2 were calculated, in a supercell of 108 atoms whose images lie 10.0 Å apart. There, at one mean-value k-point, away from Γ, VASP relaxed 16 defect structures with PBEsol, and then, with r²SCAN, the best at each charge that the defect held. A relaxation stops, often at its first step in the second functional, once it is predicted to gain under 4 meV more in the first or 8 meV in the second, and that gain is counted. One that runs out of steps may have up to 50 meV left. The size correction (after Kumagai and Oba) uses a static permittivity of 4.6 to 6.0 by axis.", "The remaining notes are on the crystal's structure and ground state.", "The gap in r²SCAN is typically 20 to 30% too narrow, by our tests."], "caution": "Some of these results are doubtful; see the notes after them.", "values": {"host_band_gap_eV": 7.74, "stable_charges": [1, 0, -2], "transition_levels": [{"charges": "+1/0", "above_valence_band_eV": 1.49, "below_conduction_band_eV": 6.25}, {"charges": "0/-2", "above_valence_band_eV": 3.14, "below_conduction_band_eV": 4.6}], "formation_energy_with_fermi_level_at_valence_band_top_eV": {"+2": 2.4, "+1": 2.25, "0": 3.73, "-1": 7.05, "-2": 10.01}, "formation_energy_with_fermi_level_in_mid_gap_eV": 2.27, "growth_for_these_energies": {"favours_the_defect": "most", "chemical_potentials_from_elements_at_0_K_eV": {"O": -1.1}, "in_equilibrium_with": ["O₂ gas at 1000 K and 1 bar"]}, "opposite_growth": {"chemical_potentials_from_elements_at_0_K_eV": {"O": -3.23}, "in_equilibrium_with": ["elemental P", "solid Mg₂P₂O₇ from the Materials Project"], "adds_to_formation_energy_eV": 2.14}, "unpaired_electrons": {"+1": 1, "0": 0, "-2": 0}, "capture_of_a_carrier": {"charge_before": 0, "captures": "electron", "zero_phonon_line_eV": 4.42, "relaxation_energy_eV": 4.05, "mean_phonon_energy_meV": 102, "huang_rhys_factor": 39.5, "classical_barrier_to_nonradiative_capture_eV": 0.01, "emission_peak_if_radiative_eV": null, "emission_width_at_300_K_eV": null}}, "structure": {"cell": {"a": 11.749, "b": 8.261, "c": 9.982, "beta": 119.04}, "sites": [["Mg", "4c", 0.25, 0.25, 0], ["Mg", "4e", 0, 0.5526, 0.25], ["P", "8f", 0.0088, 0.2383, 0.4768], ["P", "8f", 0.1972, 0.0096, 0.6967], ["O", "8f", 0.0289, 0.3809, 0.4033], ["O", "8f", 0.0493, 0.2588, 0.9185], ["O", "8f", 0.0759, 0.1072, 0.1517], ["O", "8f", 0.1444, 0.146, 0.5665], ["O", "8f", 0.2016, 0.4191, 0.8246], ["O", "8f", 0.2333, 0.0795, 0.8474]], "relaxed_in": "r²SCAN", "starting_structure": "a calculated one from the Materials Project"}, "ground_state": {"method": "r²SCAN", "program": "our DFT code", "energy_above_hull_meV_per_atom": 0, "magnetic_order": "none"}, "notes_on_the_results": {"notes": ["Aligned by the mean electrostatic potential, HSE06's valence-band top lies 0.87 eV below r²SCAN's, and its conduction-band bottom 0.35 eV above r²SCAN's, whose gap is 6.52 eV with the supercell's settings. Unless it is said below, a deep level stays put while those edges move, so its depth changes by that edge's shift.", "The level (0/−2) takes more than one electron at once (negative U), and there the charge −1 lies 0.18 eV higher.", "At a charge of −2, it has 2 P at 1.56 to 1.80 Å, and one P atom has moved 1.0 Å towards it. At a charge of 0, it has 1 O at 1.56 Å and 1 P at 1.58 Å. At a charge of +1, with one unpaired electron and 68% of the atoms' spin on one O, it has 1 O at 1.39 Å and 1 P at 1.61 Å, and one O atom has moved 0.7 Å away from it.", "At a charge of +2 it or the atoms near it can rearrange, but the best such structure that was found misses being stable by 0.16 eV where it comes nearest: it has 2 O at 1.50 to 1.53 Å.", "From its element at 0 K, whatever else that would form, it costs 1.10 eV less.", "At a charge of 0 the defect can capture an electron from the conduction-band bottom, which frees 4.42 eV. The atoms then move, by 3.0 amu^½ Å in mass-weighted distance, and give 4.05 eV to phonons, so the emission peaks at 0.37 eV. Of that relaxation, 0.37 eV is the correction for the cell's size, mostly for the ions' polarisation beyond it. The motion and its forces are only those within the cell. By the forces that set off that motion, the phonons' mean energy is 102 meV, and so the Huang–Rhys factor is 40. That makes the band 1.52 eV wide at half its height in the cold, and 1.55 eV at 300 K. The two states' parabolas cross 0.01 eV up, which is the classical barrier to capture without light. Any error in HSE06's gap passes into these energies. This capture is at the level (0/−1), 3.32 eV above the valence-band top and 4.42 eV below the conduction-band bottom. That isn't among the levels above, since the state at a charge of −1 misses being stable by 0.18 eV where it comes nearest. In that state, with one unpaired electron and 90% of the atoms' spin on two O, it has 1 P at 1.55 Å, and 3 O atoms have moved 0.7 to 0.8 Å away from it. Stiff modes rule the phonons' mean energy, so the Huang–Rhys factor is a lower bound. By these energies so much of what the capture frees goes to phonons that it would hardly give light, so its peak and width are only for information. The electron is taken from its band's edge, though by this method it first traps itself in this crystal, by 1.69 eV, which would lower the zero-phonon line by as much. In our tests in GaN, this method's emission peaks were 0.15 to 0.9 eV too low.", "O₂ is taken as no richer than at 1000 K and 1 bar, and all else is at 0 K. With the Fermi level less than 2.73 eV below the conduction-band bottom its energy is below zero, so it would form until it had pushed the Fermi level back.", "Each charge's spin was chosen at a k-point that splits degenerate levels, and in PBEsol unless another came close there, so a higher one may be the true one. Only its likeliest places were calculated, so a lower one may have been missed. Only the nearest neighbours are listed, so longer bonds may be left out. HSE06 often makes so wide a gap too narrow, by a few tenths of an eV or, in the widest, by over 2 eV, so levels may lie further from one edge or both than is given, and one just inside the true gap may be missed. The edges' error also passes into the formation energies of charged states, and of those with a shallow or localised carrier.", "Another form of this crystal is 2 meV per atom lower, so this one may be unstable to a distortion that this supercell can't hold."]}, "run_times": {"this_property": ["Our DFT code, r²SCAN single point (36 atoms, 30 k-points): 37 s on 4 vCPUs (AMD EPYC).", "Our DFT code, HSE06 single point with band energies (36 atoms, 16 k-points, bands at 1 k-point): 1.8 min on 16 vCPUs (AMD EPYC).", "Our DFT code, r²SCAN single point with band energies (36 atoms, 48 k-points, bands at 4 k-points): 10 s on 16 vCPUs (AMD EPYC).", "Our DFT code, r²SCAN DFPT Γ-point phonons, permittivity and Born charges with their ground state (36 atoms, 30 k-points, further k-points of its own for the field's response): 94 s on 16 vCPUs (AMD EPYC).", "pydefect, finite-size charge corrections, 17 runs: 2 to 3 s each on 4 vCPUs, summing to 39 s.", "Its runs, timed or not, include those on the perfect crystal, and any on an element, but not those behind its hull of competing phases."]}}